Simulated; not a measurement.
{"formula": "SrNH", "space_group": "Pnma", "property": "point defect", "of": {"defect": "Li on Sr's site"}, "method": {"name": "r²SCAN supercell at one k-point, searched from several starting structures in PBEsol, corrected for its size, and set against HSE06's band edges", "program": "VASP 6.6.1, with our DFT code for the band edges and the permittivity, and pydefect 0.10.1 for the correction", "known_error": "Twenty-four acceptors' levels were 0.26 eV from measured ones on average, and mostly too deep; formation energies were 0.5 eV off for Schottky and Frenkel pairs, nearly all in halides, and a like calculation of neutral oxygen vacancies was 0.8 eV off."}, "notes": ["Charges from +1 to −1 were calculated, in a supercell of 72 atoms whose images lie 10.2 Å apart. There, at one mean-value k-point, away from Γ, VASP relaxed ten defect structures with PBEsol, and then, with r²SCAN, the best at each charge that the defect held. A relaxation stops, often at its first step in the second functional, once it is predicted to gain under 4 meV more in the first or 8 meV in the second, and that gain is counted. One that runs out of steps may have up to 50 meV left. The size correction (after Kumagai and Oba) uses a static permittivity of 18 to 45 by axis.", "This Li has no valence electron left to give once the defect's charge is −1, so at +1 the further holes are on the host's atoms. Only the nearest neighbours are listed, so longer bonds may be left out. HSE06 often makes so wide a gap too narrow, by a few tenths of an eV or, in the widest, by over 2 eV, so levels may lie further from one edge or both than is given, and one just inside the true gap may be missed. The edges' error also passes into the formation energies of charged states, and of those with a shallow or localised carrier.", "The remaining notes are on the crystal's structure and ground state.", "The gap in r²SCAN is typically 20 to 30% too narrow, by our tests."], "caution": "Some of these results are doubtful; see the notes after them.", "structure": {"cell": {"a": 7.535, "b": 3.945, "c": 5.6}, "sites": [["Sr", "4c", 0.1472, 0.25, 0.1918], ["N", "4c", 0.1156, 0.25, 0.7371], ["H", "4c", 0.018, 0.25, 0.6084]], "relaxed_in": "r²SCAN", "starting_structure": "a calculated one from the Materials Project"}, "values": {"host_band_gap_eV": 3.17, "stable_charges": [1, -1], "further_charges_may_be_stable": true, "transition_levels": [{"charges": "+1/-1", "above_valence_band_eV": 0.36, "below_conduction_band_eV": 2.81}], "formation_energy_with_fermi_level_at_valence_band_top_eV": {"+1": 1.81, "-1": 2.54}, "formation_energy_with_fermi_level_in_mid_gap_eV": 0.95, "growth_for_these_energies": {"favours_the_defect": "most", "chemical_potentials_from_elements_at_0_K_eV": {"Li": -0.29, "Sr": -0.72}, "in_equilibrium_with": ["H₂ gas at 1000 K and 1 bar", "N₂ gas at 1000 K and 1 bar", "solid Li₂NH from the Materials Project"]}}, "ground_state": {"method": "r²SCAN", "program": "our DFT code", "energy_above_hull_meV_per_atom": 0, "magnetic_order": "none"}, "notes_on_the_results": {"notes": ["Aligned by the mean electrostatic potential, HSE06's valence-band top lies 0.55 eV below r²SCAN's, and its conduction-band bottom 0.23 eV above r²SCAN's, whose gap is 2.38 eV with the supercell's settings. Unless it is said below, a deep level stays put while those edges move, so its depth changes by that edge's shift.", "The level (+1/−1) takes more than one electron at once, but there the charge 0 lies 0.07 eV higher with its hole self-trapped (and its self-interaction taken out), so near that a negative U isn't shown.", "At a charge of −1, it has 3 N at 2.07 to 2.31 Å and 3 H at 2.43 to 2.69 Å, where Sr had 3 H at 2.53 to 2.59 Å and 6 N at 2.56 to 3.06 Å (of which 3 N are now 3.63 to 3.81 Å away and 1 H is now 2.92 Å away), and lies 0.8 Å off the site, and 2 H atoms have moved 0.8 Å towards the defect's site. At a charge of +1, it has 3 N at 2.03 to 2.58 Å and 3 H at 2.20 to 2.72 Å, where Sr had 3 H at 2.53 to 2.59 Å and 6 N at 2.56 to 3.06 Å (of which 3 N are now 3.24 to 3.67 Å away), and lies 0.7 Å off the site, and one N atom has moved 3.2 Å off its site, and two N have formed a bond of 1.26 Å.", "The following capture's numbers are only for information, and aren't settled, since one of its two states is never stable. At a charge of 0 the defect can capture an electron from the conduction-band bottom, which frees 2.88 eV. The atoms then move, by 2.0 amu^½ Å in mass-weighted distance, and give 0.60 eV to phonons, so the emission peaks at 2.28 eV. Of that relaxation, 0.34 eV is the correction for the cell's size, mostly for the ions' polarisation beyond it. The motion and its forces are only those within the cell. By the forces that set off that motion, the phonons' mean energy is 45 meV, and so the Huang–Rhys factor is 13. That makes the band 0.39 eV wide at half its height in the cold, and 0.46 eV at 300 K. The two states' parabolas cross 2.2 eV up, which is the classical barrier to capture without light. Any error in HSE06's gap passes into these energies. This capture is at the level (0/−1), 0.30 eV above the valence-band top and 2.88 eV below the conduction-band bottom. That isn't among the levels above, since the state at a charge of 0 misses being stable by 0.07 eV where it comes nearest. In that state the hole traps itself. 59% of its orbital is on one N. The N's bond to H, of 1.03 Å, hardly changes, its bond to Li, of 2.07 Å, lengthens by 0.17 Å, and its 5 bonds to Sr, of 2.63 to 3.22 Å, lengthen by between 0.01 and 0.10 Å.", "With the Fermi level at the valence-band top, the formation energy is 2.24 eV at a charge of 0. By these runs that charge is never stable.", "H₂ and N₂ are taken as no richer than at 1000 K and 1 bar, and all else is at 0 K. With the Fermi level less than 0.64 eV below the conduction-band bottom its energy is below zero, so it would form until it had pushed the Fermi level back.", "The remaining notes are on the crystal's structure and ground state.", "Learned potentials relaxed some other structures of this formula and put them higher, and DFT didn't calculate them, so one may still be lower."]}, "run_times": {"this_property": ["Our DFT code, r²SCAN single point (12 atoms, 48 k-points): 6 s on 4 vCPUs (Intel Xeon).", "Our DFT code, HSE06 single point with band energies (12 atoms, 64 k-points, bands at 1 k-point): 32 s on 16 vCPUs (AMD EPYC).", "Our DFT code, r²SCAN single point with band energies (12 atoms, 108 k-points, bands at 4 k-points): 8 s on 4 vCPUs (Intel Xeon).", "Our DFT code, r²SCAN DFPT Γ-point phonons, permittivity and Born charges with their ground state (12 atoms, 96 k-points, further k-points of its own for the field's response): 24 s on 16 vCPUs (AMD EPYC).", "pydefect, finite-size charge corrections, 20 runs: 2 to 6 s each on 4 vCPUs, summing to 62 s.", "Its runs, timed or not, include those on the perfect crystal, and any on an element, but not those behind its hull of competing phases."]}}